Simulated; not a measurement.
{"material": "amorphous Ge₁₉Ga₁₁Se₇₀", "family": "selector and phase-change alloys", "design": {"base": "Se", "second": "Ge", "second_percent": 19, "third": "Ga", "third_percent": 11, "fourth": null, "fourth_percent": 0}, "nominal_atomic_percent": {"Ga": 11.0, "Ge": 19.0, "Se": 70.0}, "method": "One cell of this glass, which learned potentials quenched from the melt and DFT then relaxed. One cell's values scatter about the glass's. The melts were cooled under a load, which was chosen to bring six trial glasses near their measured densities. So fast a quench leaves more disorder than a real glass has, and the composition may really crystallise or unmix. VASP then calculated the cells in r²SCAN+rVV10 at one k-point, without spin. A cell counts as relaxed if no force is over 0.15 eV/Å. A learned potential proposes how the ions follow a strain or a field, and directions in which it slides are pinned. That can leave one cell's modulus a fifth too high. The moduli are Voigt's averages, an upper bound. Neighbours are counted within 0.4 Å of the sum of their covalent radii but not across four-membered rings, and their means are over the atoms. The mean bond length averages each kind of bond's median. The formation energy is from the elements' crystals and molecules, whose runs had their own cutoff and k-meshes, with no correction. The electrons' responses are plain r²SCAN's. The spectrum is of independent electrons on a finer mesh, with the empty bands raised by HSE06's shift. Tauc's line is fitted where α is 100,000 to 400,000 per cm. The index is at 1550 nm, from that spectrum alone. The index leaves out the defects' absorption, below the Tauc gap or under 0.25 eV in r²SCAN. A nearly gapless cell's index can be a fifth from the others'.", "check_against_measurements": {"summary": "Against measurements on chalcogenide films and glasses, this method's mean error, and its root-mean-square error in a change, were: density 3% low and 4% (32 cases, and 1 with no value); Young's modulus 14% low and 20% (32 cases); index 7% high and 11% (18 cases); dielectric constant κ 4% high and 24% (8 cases, and 2 with no value); Tauc gap 22% low and 29% (27 cases). Over amorphous materials of all sorts, they were 1% high and 2% for 50 bond lengths, and 1% high and 13% for 53 coordination numbers. Between like materials the Tauc gap did no better than predicting no change. There were too few cases to judge dielectric constant κ. No formation energy or thermal conductivity was compared.", "properties": {"density": {"bar": "met", "least_change_taken_as_resolved": "10%"}, "Young's modulus": {"bar": "missed, with an error in a change of 20%, against a bar of 13% and 44% for predicting no change", "least_change_taken_as_resolved": "22%"}, "refractive index": {"bar": "missed, with an error in a change of 11%, against a bar of 3.5% and 22% for predicting no change", "least_change_taken_as_resolved": "13%"}, "mean bond length": {"bar": "missed, with an error in a change of 2.7% among films, against a bar of 2% and 22% for predicting no change", "least_change_taken_as_resolved": "4%"}, "mean coordination number": {"bar": "missed, with an error in a change of 13% (15% among films), against a bar of 10% and 69% for predicting no change", "least_change_taken_as_resolved": "17%"}}, "failed": {"Tauc gap, between like materials": "an error in a change of 29%, against a bar of 9% and 24% for predicting no change"}}, "atoms_in_the_cell": {"Ga": 12, "Ge": 19, "Se": 71}, "density_g_per_cm3": 4.367, "youngs_modulus_gpa": 20.484, "mean_coordination": 2.745, "mean_bond_length_angstrom": 2.393, "formation_energy_ev_per_atom": -0.267, "bulk_modulus_gpa": 14.549, "shear_modulus_gpa": 8.094, "failures": [], "structure_from_the_learned_potential": {"cubic_cell_side_angstrom": 14.347, "positions_angstrom": {"Ga": [[10.108, 6.654, 13.659], [12.534, 2.323, 13.111], [0.132, 10.039, 5.452], [4.313, 1.372, 8.904], [6.42, 8.156, 13.252], [13.483, 11.074, 9.137], [13.659, 13.541, 14.154], [3.087, 2.6, 5.601], [1.428, 10.472, 0.379], [0.281, 7.66, 8.531], [6.738, 4.171, 9.144], [2.697, 10.507, 8.489]], "Ge": [[9.858, 11.746, 9.179], [9.646, 11.177, 3.556], [9.152, 2.692, 11.51], [5.935, 12.409, 8.911], [0.3, 12.349, 2.639], [8.861, 14.285, 4.648], [2.688, 7.618, 5.651], [8.322, 14.055, 11.335], [5.191, 0.457, 1.867], [4.962, 2.144, 13.213], [1.883, 2.687, 11.992], [5.116, 6.558, 1.501], [11.983, 5.069, 1.023], [5.662, 5.533, 6.734], [8.966, 8.744, 11.144], [14.066, 2.566, 5.93], [11.065, 2.754, 5.41], [0.997, 9.591, 11.792], [5.627, 4.052, 3.108]], "Se": [[10.317, 12.548, 5.348], [2.405, 11.304, 2.364], [1.458, 8.311, 13.72], [2.647, 2.742, 14.184], [0.015, 5.825, 11.66], [13.249, 6.044, 9.62], [9.515, 0.355, 2.37], [8.054, 12.563, 7.789], [7.887, 5.497, 7.404], [0.057, 0.205, 1.881], [3.032, 1.117, 2.651], [13.822, 12.232, 4.837], [3.574, 4.946, 2.362], [3.59, 1.177, 11.198], [8.572, 9.084, 5.791], [7.047, 5.903, 2.788], [9.871, 12.495, 1.587], [6.48, 1.947, 8.328], [9.248, 10.196, 13.078], [10.095, 4.218, 3.84], [9.35, 1.107, 9.746], [10.128, 6.737, 11.295], [9.969, 9.404, 9.096], [6.661, 8.46, 10.927], [6.72, 2.332, 1.924], [13.102, 9.96, 11.259], [0.797, 1.194, 7.562], [4.174, 13.573, 7.852], [4.527, 5.192, 8.747], [9.977, 12.333, 11.503], [9.07, 1.744, 6.155], [6.513, 13.963, 5.022], [5.254, 9.974, 14.331], [6.001, 12.896, 3.027], [2.522, 2.829, 7.985], [14.177, 1.686, 11.386], [2.508, 9.991, 6.025], [1.26, 3.728, 4.572], [3.186, 0.326, 4.857], [11.258, 3.717, 11.622], [1.873, 7.468, 3.419], [1.49, 6.225, 7.059], [5.259, 6.119, 13.594], [7.532, 10.138, 3.974], [11.58, 0.216, 13.662], [14.08, 8.411, 3.718], [5.056, 7.427, 5.479], [13.214, 9.282, 7.425], [13.443, 11.241, 0.792], [12.025, 5.466, 3.415], [12.347, 7.162, 0.028], [12.652, 1.247, 4.562], [9.722, 4.593, 0.49], [2.091, 4.898, 11.079], [8.543, 8.313, 0.188], [7.418, 4.301, 11.403], [6.163, 13.063, 11.194], [8.349, 1.168, 13.19], [12.389, 3.907, 6.99], [2.173, 11.556, 12.628], [4.655, 8.869, 1.97], [5.452, 3.382, 5.434], [13.628, 3.458, 0.569], [11.857, 12.702, 8.384], [10.033, 7.713, 4.555], [5.061, 10.233, 8.694], [2.12, 8.516, 9.922], [0.755, 13.534, 12.215], [11.176, 9.361, 3.264], [1.197, 12.25, 8.891], [5.021, 14.094, 14.031]]}}, "structure_relaxed_by_dft": {"cubic_cell_side_angstrom": 14.383, "positions_angstrom": {"Ga": [[9.999, 6.66, 13.751], [12.724, 2.404, 13.237], [0.172, 10.121, 5.495], [4.291, 1.424, 8.866], [6.378, 8.188, 13.284], [13.542, 11.105, 9.163], [13.877, 13.591, 14.081], [3.013, 2.647, 5.644], [1.55, 10.544, 0.321], [0.286, 7.69, 8.515], [6.759, 4.152, 9.151], [2.734, 10.487, 8.534]], "Ge": [[9.94, 11.795, 9.25], [9.594, 11.218, 3.564], [9.239, 2.62, 11.576], [5.956, 12.492, 8.875], [0.538, 12.407, 2.717], [8.883, 14.311, 4.648], [2.704, 7.672, 5.609], [8.369, 14.052, 11.371], [5.034, 0.131, 1.838], [5.008, 1.94, 13.241], [1.929, 2.688, 12.012], [5.109, 6.498, 1.427], [12.067, 5.177, 0.987], [5.642, 5.587, 6.791], [8.968, 8.823, 11.222], [14.044, 2.537, 5.886], [11.06, 2.769, 5.319], [0.993, 9.605, 11.819], [5.431, 4.016, 3.154]], "Se": [[10.373, 12.596, 5.304], [2.591, 11.349, 2.317], [1.366, 8.349, 13.787], [2.736, 2.621, 14.211], [14.293, 5.783, 11.647], [13.28, 6.029, 9.543], [9.344, 0.331, 2.353], [8.123, 12.584, 7.832], [7.882, 5.511, 7.416], [0.536, 0.324, 1.919], [2.831, 1.089, 2.661], [14.049, 12.389, 4.876], [3.456, 5.053, 2.379], [3.579, 1.154, 11.163], [8.649, 9.124, 5.908], [7.02, 5.695, 2.652], [9.678, 12.496, 1.551], [6.488, 1.932, 8.354], [9.245, 10.191, 13.193], [10.129, 4.289, 3.781], [9.435, 1.075, 9.788], [9.928, 6.675, 11.357], [10.073, 9.439, 9.223], [6.659, 8.532, 10.957], [6.302, 2.183, 1.903], [13.136, 9.967, 11.273], [0.736, 1.16, 7.52], [4.159, 13.655, 7.82], [4.532, 5.202, 8.814], [10.038, 12.346, 11.605], [9.038, 1.816, 6.066], [6.555, 13.951, 5.087], [5.18, 9.988, 0.036], [5.914, 12.775, 3.188], [2.421, 2.84, 8.012], [14.232, 1.681, 11.425], [2.546, 10.028, 6.043], [1.211, 3.694, 4.51], [3.23, 0.347, 4.861], [11.317, 3.708, 11.758], [1.868, 7.585, 3.357], [1.465, 6.274, 6.978], [5.166, 6.155, 13.536], [7.514, 10.17, 4.138], [11.894, 0.421, 14.286], [14.142, 8.557, 3.696], [5.08, 7.464, 5.477], [13.251, 9.344, 7.414], [13.626, 11.439, 0.866], [12.048, 5.572, 3.37], [12.247, 7.272, 14.292], [12.631, 1.227, 4.496], [9.828, 4.518, 0.459], [2.066, 4.942, 11.233], [8.448, 8.3, 0.262], [7.541, 4.287, 11.422], [6.191, 13.092, 11.178], [8.464, 1.093, 13.268], [12.373, 3.897, 6.936], [2.249, 11.559, 12.567], [4.831, 8.815, 2.027], [5.379, 3.402, 5.481], [13.872, 3.756, 0.468], [11.93, 12.763, 8.449], [10.037, 7.772, 4.59], [5.117, 10.301, 8.605], [2.129, 8.501, 9.952], [0.834, 13.657, 12.15], [11.187, 9.458, 3.33], [1.241, 12.238, 8.951], [4.963, 13.861, 14.032]]}}, "run_times": ["melt and quench on a learned NEP in LAMMPS, and an anneal on PET-MAD-S 1.6, 6 runs (98 to 102 atoms): 752 to 1,174 s each on 4 vCPUs (AMD EPYC, Intel Xeon).", "r²SCAN+rVV10 relaxation in VASP, 6 runs (98 to 102 atoms): 283 to 894 s each on 16 vCPUs (AMD EPYC, Intel Xeon).", "r²SCAN response to a field in VASP, with no result, 2 runs: 117 to 122 s each on 16 vCPUs (AMD EPYC).", "r²SCAN+rVV10 elastic constants in VASP, 6 runs (98 to 102 atoms): 1,088 to 1,340 s each on 16 vCPUs (AMD EPYC, Intel Xeon).", "HSE06 levels in VASP, 4 runs (98 to 102 atoms): 246 to 1,415 s each on 16 vCPUs (AMD EPYC).", "r²SCAN optical spectrum in VASP, 4 runs (98 to 102 atoms): 413 to 895 s each on 16 vCPUs (AMD EPYC).", "r²SCAN response to a field in VASP, 2 runs (102 atoms): 1,888 to 2,002 s each on 16 vCPUs (AMD EPYC).", "r²SCAN+rVV10 force constants in VASP, 2 runs (102 atoms): 482 to 700 s each on 16 vCPUs (AMD EPYC)."]}